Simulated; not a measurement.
{"formula": "Lu2ZrO5", "space_group": "Cmcm", "property": "large polarons", "method": {"name": "r²SCAN, by Fröhlich's model and Feynman's solution of it, from the band masses, the Born charges and the vibrations at Γ", "program": "dft", "known_error": "In our tests on six simple semiconductors and halides, the electrons' coupling lay within 20% of the value that follows from measurements in five (listed by Devreese, arXiv:cond-mat/0004497) and was half of it in CuCl (whose measured phonon we took from memory), and holes, edges of d or f bands and compounds of Pb, Bi or Po weren't tested."}, "notes": ["r²SCAN puts lutetium's filled 4f level too high, which may make the holes too heavy. In our tests on 66 wide-gap oxides of Lu, their conductivity mass in r²SCAN was typically 1.5 times that on HSE06's bands, and in 20 it was over twice that.", "Masses are in electron masses, at the polar phonons' energy from each band edge, and α is the Fröhlich coupling. The model leaves out short-range forces, which can trap a carrier whatever its α.", "Here k is in the reciprocal vectors of the cell that is given.", "The remaining notes are on the crystal's structure and ground state.", "The gap in r²SCAN is typically 20 to 30% too narrow, by our tests."], "caution": "Some of these results are doubtful; see the notes after them.", "values": {"electron_frohlich_coupling": 1.75, "electron_polaron_binding_meV": 136, "electron_polaron_mass_m_e": 0.71, "hole_frohlich_coupling": 3.37, "hole_polaron_binding_meV": 269, "hole_polaron_mass_m_e": 4.4, "mean_longitudinal_polar_phonon_meV": 76}, "structure": {"cell": {"a": 4.059, "b": 10.937, "c": 10.772}, "sites": [["Lu", "8f", 0, 0.1397, 0.0641], ["Zr", "4c", 0, 0.8201, 0.25], ["O", "4c", 0, 0.2556, 0.25], ["O", "8f", 0, 0.0481, 0.6182], ["O", "8f", 0, 0.2948, 0.5828]], "relaxed_in": "r²SCAN", "starting_structure": "a calculated one, made by putting other elements into a structure from the Materials Project or the Crystallography Open Database and relaxing it with the learned potential PET-OMat"}, "ground_state": {"method": "r²SCAN", "program": "dft", "energy_above_hull_meV_per_atom": 37, "magnetic_order": "none"}, "notes_on_the_results": {"notes": ["ε∞ is 3.71 and ε₀ is 11.8, and 1/ε∞ − 1/ε₀, as a mean over directions, is 0.183. The longitudinal polar modes that screen most lie between 66 and 94 meV.", "Electrons, at Γ: the conductivity mass is 0.51, and α uses ⟨√m⟩² = 0.50. Summed over the polar modes, α is 1.75, and with a mean phonon of 76 meV the length √(ħ/2mω) is 10.0 Å. The polaron is bound by 136 meV, and its mass is 0.71.", "Holes, at a point near k = (0.32, 0, 0): the conductivity mass is 2.1, and α uses ⟨√m⟩² = 1.9. Summed over the polar modes, α is 3.37, and with a mean phonon of 76 meV the length √(ħ/2mω) is 5.2 Å. The polaron is bound by 269 meV, and its mass is 4.4. So heavy a carrier, with so short a length, may really be a small polaron, which this model doesn't describe.", "Each band within 0.12 eV of an edge is calculated out to 0.4 Å⁻¹ from it, and interpolated smoothly between the calculated directions. The conductivity mass is from the carriers' mean squared speed in those bands, by Boltzmann's weights. Their kT is set to two fifths of the phonons' energy, so that a parabolic band's current would be carried at that energy.", "For the coupling and the range of masses, a band is taken as a parabola in each direction, which understates α and the polaron's mass where it flattens further out. Where it doesn't reach the phonons' energy, the parabola is fitted where it comes nearest to that, and is rough. In the coupling, a split-off band counts by its Boltzmann factor at 300 K, or is left out if it's over 0.04 eV away and flat in some direction. A polaron's mass is the conductivity mass times the factor that Feynman's whole solution gives for the ellipsoid that best fits its band."]}, "run_times": {"this_property": ["r²SCAN DFPT Γ-point phonons, permittivity and Born charges with their ground state (16 atoms, 48 k-points, further k-points of its own for the field's response): 3.4 min on 4 vCPUs (Intel Xeon Platinum 8488C).", "r²SCAN single point with band energies, 2 runs (16 atoms, 48 k-points): 10 s (bands at 56 k-points) and 12 s (bands at 99 k-points) on 16 vCPUs (AMD EPYC).", "Together these used 20 vCPU-minutes."]}}